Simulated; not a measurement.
{"formula": "ZrZn2", "space_group": "Fd-3m", "property": "sound speeds, the Debye temperature, and rough estimates of the thermal conductivity", "method": {"name": "Christoffel's equation for sound, starting from the crystal as relaxed in PBEsol", "program": "dft", "run_in": "PBEsol", "by_quantity": ["Debye temperature, longitudinal speed of sound, transverse speed of sound: PBEsol, from the elastic constants"], "in_general": "The elastic constants, from strained cells in the ground state's own method, give the speeds and the Debye temperature. Cahill's model gives the conductivity of a glass, and Slack's formula a rough one for the crystal, with no scattering calculated and the anharmonicity guessed from Poisson's ratio. In our test on 51 measured crystals, with r²SCAN's elastic constants, Slack's was typically off by a factor of 2.6, either way. The ground state's own program gives the stresses. Our own scripts fit the elastic constants to them, and apply the published formulas."}, "structure": {"origin_choice": 2, "cell": {"a": 7.284}, "sites": [["Zr", "8a", 0.125, 0.125, 0.125], ["Zn", "16d", 0.5, 0.5, 0.5]], "relaxed_in": "PBEsol", "starting_structure": "a measured one from the Crystallography Open Database"}, "values": {"longitudinal_sound_speed_of_a_polycrystal_in_km/s": 5.2, "shear_sound_speed_of_a_polycrystal_in_km/s": 2.94, "Debye_mean_of_the_sound_speeds_in_km/s": 3.27, "highest_sound_speed_in_any_direction_in_km/s": 5.22, "lowest_sound_speed_in_any_direction_in_km/s": 2.91, "acoustic_impedance_of_a_polycrystal_in_MRayl": 39.7, "Debye_temperature_from_the_elastic_constants_in_K": 386, "least_lattice_thermal_conductivity_at_300_K_by_Cahill's_model_in_W/(m_K)": 0.87, "lattice_thermal_conductivity_at_300_K_by_Slack's_formula_in_W/(m_K)": null}, "notes_on_the_results": {"notes": ["Sound, from the elastic constants by the DFT code's PBEsol: in a polycrystal 5.20 km/s lengthwise and 2.94 in shear, from a bulk modulus of 118 GPa, a shear modulus of 66.0 GPa and a density of 7.63 g/cm³. Its acoustic impedance is 39.7 MRayl.", "The three waves' speeds in km/s are 5.18, 2.96 and 2.96 along a. Over all directions they range from 2.91 to 5.22.", "Debye temperature: 386 K, from a mean speed of 3.27 km/s, which is over the single crystal's directions and weights the slowest waves most.", "Cahill's model gives 0.87 W/(m K) at 300 K for the conductivity that its lattice would have as a glass, which is roughly the least that it could have.", "In PBEsol it is a metal, whose electrons carry and scatter heat, so Slack's estimate is left out."]}, "run_times": {"this_calculation": ["PBEsol relaxation in a fixed cell for the elastic constants, 3 runs (6 atoms, 13×13×13 k-mesh, spin-polarised): from 9 s (1 step) to 39 s (3 steps) on 16 vCPUs, summing to 87 s."]}}